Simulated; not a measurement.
{"formula": "Fr2AuAs", "space_group": "Cmcm", "property": "spin–orbit splittings at the band edges", "method": {"name": "r²SCAN with spin–orbit coupling", "program": "dft", "known_error": "In our tests on 11 semiconductors with no atom heavier than tellurium, r²SCAN's split-off energies were typically 5% under the measured ones (in Carrier and Wei, arXiv:cond-mat/0403409), while its gaps are usually too narrow, and its spin splittings have had only one test against measurement (Sakano et al., arXiv:1205.3005)."}, "notes": ["The bands, and so the gap, were made self-consistent with spin–orbit coupling, with no atom moved.", "The crystal has an inversion, which with time reversal keeps every level twofold, so no band's spins are split.", "Coordinates of k are in the reciprocal axes of the conventional cell.", "The remaining notes are on the crystal's structure and ground state.", "Nearly all the compounds of Fr from which the hull is built are copies of like elements' compounds, so a missing competing phase is likelier than usual."], "caution": "The crystal's structure or ground state is in some doubt; see the notes after the results.", "structure": {"cell": {"a": 11.302, "b": 7.791, "c": 6.789}, "sites": [["Fr", "8g", 0.171, 0.342, 0.25], ["Au", "4a", 0, 0, 0], ["As", "4c", 0, 0.7648, 0.25]], "relaxed_in": "r²SCAN+rVV10", "starting_structure": "a guess, made by putting other elements into another crystal's structure, with its cell estimated from like compounds, by learned potentials and a fit to DFT's volumes"}, "values": {"r²SCAN_gap_without_the_coupling_eV": 0.96, "r²SCAN_gap_with_the_coupling_eV": 0.93, "valence_top_at": "Γ", "conduction_bottom_at": "zone-boundary point k = (0.5, 0.5, 0)", "valence_spin_splitting_meV": 0, "valence_spin_splitting_coefficient_α_eV_Å": 0, "conduction_spin_splitting_meV": 0, "conduction_spin_splitting_coefficient_α_eV_Å": 0}, "ground_state": {"method": "r²SCAN+rVV10", "program": "dft", "energy_above_hull_meV_per_atom": 0, "magnetic_order": "none"}, "notes_on_the_results": {"notes": ["Without the coupling, neither edge is a threefold level that lies clear of the other bands, so no split-off energy is given.", "The remaining notes are on the crystal's structure and ground state.", "At its size, the gap in r²SCAN+rVV10 is typically 20 to 40% too narrow, by our tests, and can be under half the real one."]}, "run_times": {"this_property": ["r²SCAN single point, 2 runs (8 atoms): 14 s (36 k-points) and 31 s (144 k-points) on 4 vCPUs (Intel Xeon).", "r²SCAN single point with band energies, 5 runs (8 atoms, 36 k-points): from 15 s (bands at 19 k-points) to 34 s (bands at 56 k-points) on 4 vCPUs (Intel Xeon), summing to 95 s.", "r²SCAN+SOC single point with band energies (8 atoms, 36 k-points, with a search for the band edges over many further k-points): 4.2 min on 16 vCPUs (Intel Xeon).", "Together these used 77 vCPU-minutes."]}}